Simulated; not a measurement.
{"formula": "La2PoO2", "space_group": "I4/mmm", "property": "orbital make-up of the electronic states", "method": {"name": "r²SCAN, with Löwdin's projections of the states", "program": "our DFT code", "known_error": "In our tests on 61 crystals, our DFT code and VASP agreed within 0.05 eV on a centre and 1 point on a share nine times in ten, but another choice of orbitals often changes a share by 10 to 60% of itself, and typically moves a centre by 0.1 eV, or by 0.3 for an early metal's d and 0.7 for a metal's p."}, "notes": ["Our DFT code projects the states on free atoms' orbitals, made orthogonal by Löwdin's method, and our own script averages over energy, so counts and shares are approximate.", "A shell's centre is the mean energy of the middle 80% of its filled states, over all its element's atoms, and its marks are the means around their 10% and 90% points. Its count includes its share of the bonds, so a formally empty shell has one too.", "What a shell has below the lowest energy that is counted, as in the 2s bands of N, O and F, is left out, so its count can be short.", "Energies are from the valence-band top, and states are counted down to −12 eV. A shell may have gaps between its marks, so its centre is a mean and needn't be a level. Weight in a distant band can pull a mark far out, and the centre too.", "The shares of the highest filled and the lowest empty state are means over any states that are degenerate with them. Those within 0.3 eV can differ, since a flatter band nearby can outweigh that state.", "The rest of the states lies in shells that aren't named, such as most elements' outer s, or in no orbital, as between the atoms. Most metals' empty p shells aren't projected on, so their neighbours' counts and shares take in part of that weight.", "The d shell of La is wide enough to take in part of the neighbours' states, so its weight in the filled states can be too high.", "The f shell of La is empty in the free atom, so its count is mixed in from other states, and its weight in the filled states depends much on the projection.", "r²SCAN puts the empty f levels of La too low, so their share of the lowest empty states can be too high.", "These states are calculated without spin–orbit coupling, which would split Po 6p.", "The remaining notes are on the crystal's structure and ground state.", "Nearly all the compounds of Po from which the hull is built are copies of like elements' compounds, so a missing competing phase is likelier than usual.", "Without spin–orbit coupling, the gap in r²SCAN of a compound of Pb, Bi or Po can be far wider than the real one, as it is in PbTe and Bi₂Te₃.", "With spin–orbit coupling a gap in r²SCAN is usually too narrow, so it needn't be nearer the real one than the gap without."], "values": {"filled_shells": {"La 5d": {"electrons_per_atom": 1.3, "centre_eV": -3.55, "lower_mark_eV": -4.5, "upper_mark_eV": -1.3}, "La 4f": {"electrons_per_atom": 0.2, "centre_eV": -2.87, "lower_mark_eV": -4.2, "upper_mark_eV": -0.9}, "Po 6p": {"electrons_per_atom": 4.6, "centre_eV": -1.58, "lower_mark_eV": -2.8, "upper_mark_eV": -0.4}, "O 2p": {"electrons_per_atom": 4.7, "centre_eV": -3.71, "lower_mark_eV": -4.3, "upper_mark_eV": -2.7}}, "shares_within_0.3_eV_of_the_valence_band_top_percent": {"Po 6p": 79, "La 5d": 11, "La 4f": 4, "O 2p": 4, "the rest": 2}, "shares_within_0.3_eV_of_the_conduction_band_bottom_percent": {"La 5d": 69, "La 4f": 11, "O 2p": 4, "Po 6p": 1, "the rest": 15}, "shares_of_the_highest_filled_state_percent": {"Po 6p": 80, "La 5d": 9, "O 2p": 5, "La 4f": 5, "the rest": 1}, "shares_of_the_lowest_empty_state_percent": {"La 5d": 75, "O 2p": 5, "La 4f": 2, "the rest": 18}}, "structure": {"cell": {"a": 4.171, "c": 13.321}, "sites": [["La", "4e", 0, 0, 0.3384], ["Po", "2a", 0, 0, 0], ["O", "4d", 0, 0.5, 0.25]], "relaxed_in": "r²SCAN", "starting_structure": "a guess, made by putting other elements into another crystal's structure, with its cell estimated from like compounds, by learned potentials and a fit to DFT's volumes"}, "ground_state": {"method": "r²SCAN", "program": "our DFT code", "energy_above_hull_meV_per_atom": 0, "magnetic_order": "none"}, "run_times": {"this_property": ["Our DFT code, r²SCAN single point with density of states (5 atoms, 7×7×7 k-mesh, 14×14×14 k-mesh for the density of states): 46 s on 4 vCPUs (Intel Xeon)."]}}